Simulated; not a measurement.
{"film": "amorphous Sn–Zn oxide (Sn:Zn = 1:2)", "defect": "one added H", "series": "Added H atoms in amorphous Sn–Zn oxide (Sn:Zn = 1:2), from site to site", "method": "Plane-wave PAW DFT in our DFT code, at the one k-point (¼, ¼, ¼) and at the film's own fixed lattice. r²SCAN found the structures, with the middle of a smooth cutoff at 330 eV in the searches and then at 540 eV. HSE06, DD-PBE0 and HISS are single points at those structures, at 510 eV. DD-PBE0 has 1/ε∞ = 0.269 of exact exchange, by the film's calculated ε∞, and HISS is a double range-separated hybrid. An even number of electrons was relaxed without spin, and then tested for a lower magnetic state in r²SCAN, but in the hybrids only at saddles with a narrow gap. \"HSE06, relaxed\" is no single point, but has each structure converged again in HSE06. At each charge DFT relaxed starting structures about the site, and for a full shell that stayed there a learned potential proposed more. The lowest form at the site was taken, which needn't be the lowest in the cell. Where hops were searched, it then settled, step by step, into any lower minimum that it reaches with its electrons kept, either over less than 0.2 eV or, if that minimum is no hop away, by a way no higher than its lowest hop. Values are for the settled form unless they say otherwise. H was searched throughout one sphere, of radius 3.5 Å about an O, so its forms lie at different places. At +1 it's a hydroxyl. At −1 it was searched as H⁻ on metal, and separately as a hydroxyl beside two electrons that metals trap within 4.2 Å of the H, and a level takes the lower of those in each method unless it says otherwise. That second search mostly began by drawing two metals together as the O between them made way, or by making room for a lone pair on any Sn, Sb or Ge. It had no learned potential, hops or settling, so how fast its form arises is unknown, and charge 0 wasn't started from it. A formation energy has the Fermi level at the conduction edge, counts O from ½O₂ and H from ½H₂ at rest, and has Kumagai and Oba's correction for a charge's images. A level (q/q′) is the Fermi level at which those charges tie. Levels are counted from the same method's conduction edge in the perfect cell, with its atoms at rest, so a negative one is in the gap and a positive one in the band. That edge is at Γ, from a 2×2×2 mesh. Electrons that spread over more than a quarter of the atoms are the band's, and give no value. Atoms' shares and charges, lengths and harmonic wavenumbers are r²SCAN's. A free energy adds the ideal gas and three modes for each atom that comes or goes, and no other change in the film's vibrations or edges. To see whether the glass itself had relaxed, each full shell's form was undone, with any missing O put back in the best of up to 25 holes. A form one hop away wasn't, and may include such a gain. It's the end of one of the lowest few hops, and others may end lower. A metal counts as bonded to O and to H within 2.6 and 2.35 Å for Sn and 2.5 and 2.25 Å for Zn. A bond to O is broken or made if it passes that by 0.15 Å on both sides. Coordinates are in Å from the O, the vacant site, the H or the middle of two H.", "film's_making": "The film is modelled by 6 cubic and periodic cells of 154 atoms, with no surface and no hydrogen of their own. They're fully oxidised (Sn at +4, Zn at +2), so no cation dopes them, and they have no carriers. A learned potential cooled each from a melt, at 30 K/ps from 1,900 to 700 K, at no pressure. Its cations began mixed at random, and cells so small can't show whether they would separate. 1 more of this film's cells was dropped for beginning to crystallise. r²SCAN relaxed the cells to zero pressure, though a cube keeps a shear stress, mostly of 1 to 2 GPa, and aged them: it put a vacancy (neutral, and +2) or a proton at each O, or a hydride beside each metal atom, relaxed, undid that and relaxed again, and kept forms that were over 0.04 eV lower with no O–O or metal–metal bond. A wider search can still find lower ones. A sputtered or ALD film isn't made so, and its structure may differ.", "known_errors": "A random sample of defects was repeated, across some tens of amorphous oxides of In or Sn with various other cations. At the same structures, 34 r²SCAN levels differed in VASP by 0.03 eV, and 70 formation energies by 0.05 (root mean squares; 2 and 4% of the gap). From each method's conduction edge, 136 levels lay on average 0.53 eV higher in r²SCAN than in the RPA with G₀W₀'s edge, and 0.38 higher in HSE06 (20 and 14% of G₀W₀'s gap). DD-PBE0's and HISS's differed from the RPA's by 2 and 4% of it (root mean squares), though their gaps are 19 and 23% wider. None of those was a one-electron level, or that of a hydroxyl's own search. At 16 sites in ten oxides with other cations than In, Ga and Zn, about 50% more starts were added to r²SCAN's search for a hydroxyl at −1. Fourteen kept their energy within 0.05 eV. One came out 0.09 eV higher, and one 0.74 lower, which lowers its level by about a third of r²SCAN's gap. The following tests are of the same methods in amorphous In–Ga–Zn oxides. At 34 sites r²SCAN's search was repeated with twice the effort and another seed. Of their 60 forms, 49 kept their energy within 0.05 eV. Seven came out lower, by up to 0.4 eV (about 30% of r²SCAN's gap), and four higher, by up to 0.75. Forms in five compositions were relaxed again in cells eight times as large, in r²SCAN at the lower cutoff and with no new search. Some bare vacancies then gave their electrons to the band, and fell by 0.4 to 1.5 eV (30% of r²SCAN's gap or more), so the small cell can hold forms that a film wouldn't. They were all three neutral ones whose filled level lay within 0.3 eV of the conduction edge, three of 13 from there to 0.7, and seven of nine at +1 within 0.6, but none of 13 deeper forms. With electrons kept at the defect, 39 levels moved by 0.05 eV (root mean square; 4% of that gap), and 81 formation energies by 0.06, but 20 others, in which more than five atoms move over 0.5 Å, by 0.18 (15%). Those tests were made before the hydroxyl was searched at −1. With about twice the starts its energy stayed within 0.05 eV at 17 of 24 sites, fell at six, by up to 0.3 eV (about 25% of r²SCAN's gap), and rose at one, by 0.4. A site then also starts from the whole cell's other minima, which lowered about one in eight, by a median of 0.3 eV and up to 1.2. Others may be missed by as much. In cells eight times as large, 20 forms with two electrons trapped beside one H were relaxed again too. Five of the nine whose filled level lay over r²SCAN's conduction edge or within 0.3 eV of it gave them to the band, but none of 11 deeper ones. With their electrons kept, their levels moved by 0.05 eV (root mean square; 3% of r²SCAN's gap). With the hydroxyl, 13 r²SCAN levels differed in VASP by 0.02 eV (2% of the gap), and 11 lay on average 0.57 eV over the RPA's, HSE06's 0.36 over, DD-PBE0's 0.04 under and HISS's 0.06 over (19, 12, 1 and 2% of G₀W₀'s gap). The correction for images puts its whole charge at the H, which by a model of two point charges lowers its level by about 0.02 eV.", "lab_check": "Nothing that this method gives for defects in this film has been checked against measurements. Against six measured amorphous oxides with Sn or Mg, HSE06's gaps were on average 31% too narrow, and HISS's and DD-PBE0's 12 and 15% off (root mean squares). What follows is of the same method in oxides of In, Ga and Zn alone. We found no measured thermodynamic level or formation energy of this defect in an amorphous film, so those and their trends with composition are unchecked. r²SCAN and HSE06 make H a shallow donor in crystalline ZnO, In₂O₃ and β-Ga₂O₃, as H or muonium is observed to be, while DD-PBE0 and HISS put its (+1/−1) level 0.3 eV under β-Ga₂O₃'s conduction edge. In dense amorphous InGaZnO₄ each method makes the lowest H⁺ stabler than the lowest H⁻ up to the conduction edge, in all eight cells, and in HSE06 no neutral atom was stable at any of 58 sites, as measured carriers and muons imply. A hydroxyl beside two trapped electrons, which was searched after that check, is stabler than the cell's lowest H⁺ at the edge in one of them in DD-PBE0 and HISS, and in none in r²SCAN or HSE06. With no bar set, H⁻'s filled level there (at the 50 or so sites where it stood out from the valence band) was on average 27% shallower in HSE06 than a measured state that grows with H but may be OH's, and 3 to 6% deeper in HISS and DD-PBE0. Five of hydrogen's harmonic wavenumbers in crystalline ZnO and In₂O₃ were 5.3% from measured ones in r²SCAN (root mean square, with the stretches' anharmonicity taken out), which just misses our bar of 5%. HSE06's gap of amorphous InGaZnO₄ is 21% under measured ones, and DD-PBE0's and HISS's are 8 to 9% over.", "cell": {"atoms": "Sn22 Zn44 O88", "side_Å": 12.42, "film's_density_g/cm³": 5.98}, "site": "cell 6, site 121, an O that was chosen at random, apart from its cell's others", "cell's_gap_eV": {"r²SCAN": 1.21, "HSE06": 2.34, "DD-PBE0": 3.22, "HISS": 3.26, "HSE06, relaxed": 2.4}, "calculated_static_permittivity_in_the_correction": 14.5, "charges": [{"charge": "+1", "starting_structures": "56, of which 10 went to another place or bonding", "hydrogen_is": "a hydroxyl", "hydrogen": [{"nearest_O_Å": 1.001, "next_O_Å": 1.64, "between_those_O_Å": 2.6, "nearest_O's_metals": "Zn at 2.00 Å (3 O), Zn at 2.00 Å (4 O), Zn at 2.09 Å (5 O)", "Bader_charge_e": 0.61}], "from_the_chosen_site_Å": 2.86, "film's_change": {"furthest_move": "Zn by 0.79 Å", "move_over_0.5_Å": "2 Zn", "bonds_broken": "1 Zn–O", "bonds_made": "1 Zn–O"}, "atoms_within_3.5_Å_xyz": "H 0.00 0.00 0.00; O 0.34 -0.28 0.90; O -0.32 0.94 -1.30; Zn 1.27 1.47 1.08; Zn 1.13 -2.07 0.18; Zn -1.26 -0.10 2.10; O -0.09 -2.07 -1.37; Zn -1.52 2.02 -0.21; Sn -0.59 -0.57 -2.60; O 0.24 2.84 0.34; O -2.23 1.56 1.56; Zn 0.70 2.48 -1.98; O -2.18 -1.77 1.77; O 3.01 0.90 1.38", "H's_wavenumbers_cm⁻¹": [3022, 1188, 1016], "formation_energy_eV": {"r²SCAN": -0.99, "HSE06": -0.83, "DD-PBE0": -0.46, "HISS": -0.5, "HSE06, relaxed": -0.77}, "of_which_the_images'_correction_in_r²SCAN_eV": 0.11}, {"charge": "0", "searched_without": "any start from the hydroxyl beside trapped electrons, which with one electron may be a form too, and the lowest", "starting_structures": "2, of which 1 trapped their charge elsewhere in the film and 1 gave electrons to the conduction band", "no_form": "r²SCAN found none here, and the hybrids weren't tried."}, {"charge": "−1", "searched_as": "H⁻ on metal", "starting_structures": "45, of which 9 went to another place or bonding and 5 gave electrons to the conduction band", "hydrogen_is": "H on metal", "hydrogen": [{"nearest_O_Å": 2.469, "its_metals": "Zn at 1.61 Å (3 O), Zn at 1.91 Å (5 O), Zn at 1.91 Å (4 O)", "Bader_charge_e": -0.44}], "from_the_chosen_site_Å": 2.78, "film's_change": {"furthest_move": "O by 1.16 Å", "move_over_0.5_Å": "1 O and 5 Zn", "bonds_broken": "7 Zn–O", "bonds_made": "4 Zn–O"}, "atoms_within_3.5_Å_xyz": "H 0.00 0.00 0.00; Zn 1.47 0.17 0.65; Zn -1.37 1.13 -0.69; Zn -0.94 -0.30 1.64; O -2.42 -0.48 -0.08; O -1.86 1.45 1.43; O 0.89 -0.56 2.55; O -0.03 2.77 -0.65; O -0.53 1.12 -2.66; O -0.69 -2.06 -1.99; O 2.72 -1.12 0.22; O 2.00 1.81 1.46; O 2.38 0.62 -2.19; O -1.55 -1.89 2.41; Sn 1.19 2.35 -2.22", "H's_wavenumbers_cm⁻¹": [1665, 830, 685], "highest_filled_Kohn–Sham_level_with_over_8%_on_H,_where_near_or_over_the_valence_edge_eV": {"HISS": -2.99}, "formation_energy_eV": {"r²SCAN": 0.61, "HSE06": 0.44, "DD-PBE0": 0.04, "HISS": -0.05, "HSE06, relaxed": 0.4}, "of_which_the_images'_correction_in_r²SCAN_eV": 0.05}, {"charge": "−1", "searched_as": "a hydroxyl beside two trapped electrons", "starting_structures": "120, of which 27 went to another place or bonding, 46 gave electrons to the conduction band and 12 trapped their charge elsewhere in the film", "hydrogen_is": "a hydroxyl", "hydrogen": [{"nearest_O_Å": 1.004, "next_O_Å": 1.6, "between_those_O_Å": 2.6, "nearest_O's_metals": "Zn at 1.95 Å (4 O), Zn at 1.99 Å (4 O), Zn at 2.06 Å (4 O)", "Bader_charge_e": 0.62}], "trapped_electrons": {"of_the_highest_filled_level": "Sn with 4 O has 33% (and gains 1.08 e)"}, "from_the_chosen_site_Å": 2.37, "film's_change": {"furthest_move": "O by 1.17 Å", "move_over_0.5_Å": "4 O, 1 Zn and 1 Sn", "bonds_broken": "3 Sn–O and 1 Zn–O", "bonds_made": "4 Zn–O"}, "atoms_within_3.5_Å_xyz": "H 0.00 0.00 0.00; O 0.21 -0.97 -0.13; O -0.15 1.56 0.36; Zn 1.48 -1.07 1.35; Zn 1.19 -0.86 -1.94; Zn -1.48 -1.76 -0.81; O -2.22 0.03 -1.13; Sn -2.09 1.69 -0.06; Zn 1.29 2.13 -1.05; O 2.30 0.58 -1.43; O 1.33 0.32 2.68; O 0.06 0.39 -3.00; Sn 0.86 2.17 2.07; O -2.68 0.52 1.80; O 2.42 2.29 0.71", "H's_wavenumbers_cm⁻¹": [2954, 1233, 1045], "trapped_electrons'_Kohn–Sham_level_eV": {"r²SCAN": -0.42, "HSE06": -1.07, "DD-PBE0": -1.88, "HISS": -1.62, "HSE06, relaxed": -1.16}, "formation_energy_eV": {"r²SCAN": 0.67, "HSE06": 0.4, "DD-PBE0": 0.02, "HISS": 0.08, "HSE06, relaxed": 0.35}, "of_which_the_images'_correction_in_r²SCAN_eV": 0.05, "relaxed_at_+1,_in_r²SCAN_at_the_lower_cutoff": {"over_the_form_given_at_+1_eV": 1.64, "film's_furthest_atom_from_its_first_place_Å": 0.91}}], "level_(+1/−1)_from_the_conduction_edge_eV": {"r²SCAN": 0.8, "HSE06": 0.61, "DD-PBE0": 0.24, "HISS": 0.22, "HSE06, relaxed": 0.56}, "that_level_with_each_form_at_−1_eV": {"searched as H⁻ on metal": {"r²SCAN": 0.8, "HSE06": 0.63, "DD-PBE0": 0.25, "HISS": 0.22, "HSE06, relaxed": 0.59}, "searched as a hydroxyl beside two trapped electrons": {"r²SCAN": 0.83, "HSE06": 0.61, "DD-PBE0": 0.24, "HISS": 0.29, "HSE06, relaxed": 0.56}}, "stable_charge_at_the_conduction_edge,_before_any_hop": {"r²SCAN": "+1", "HSE06": "+1", "DD-PBE0": "+1", "HISS": "+1", "HSE06, relaxed": "+1"}, "those_methods_agree_on_it": true, "notes": ["In the first form at −1, the film doesn't go back once the defect is undone, but in r²SCAN stays 0.37 eV over where it began."], "note_on_the_runs": "A run of rough relaxations has up to four, with the time of all and the steps of the longest.", "run_times": ["rough r²SCAN relaxations of a search, in our DFT code, 67 runs (154 to 155 atoms): 78 to 2,702 s each on 4 vCPUs (AMD EPYC, Intel Xeon).", "relaxations with a learned potential, and not DFT, 2 runs (155 atoms): 5 to 6 s each on one shared H100.", "r²SCAN relaxation and single point, in our DFT code, 6 runs (154 to 155 atoms): 129 to 660 s each on 8 vCPUs (AMD EPYC, Intel Xeon).", "single points in HSE06, DD-PBE0, HISS, with the search for lower states, in our DFT code, 4 runs (154 to 155 atoms): 37 to 47 s each on one H100.", "HSE06 relaxation and single point, in our DFT code, 4 runs (154 to 155 atoms): 20 to 25 s each on one H100.", "r²SCAN force constants by finite differences, in our DFT code, 3 runs (155 atoms): 212 to 413 s each on 8 vCPUs (AMD EPYC, Intel Xeon).", "the molecule H₂ in each method, in our DFT code (2 atoms): 237 s on 8 vCPUs (Intel Xeon).", "single points in r²SCAN, HSE06, DD-PBE0, HISS, with the search for lower states, in our DFT code (154 atoms): 2,787 s on 32 vCPUs (AMD EPYC).", "single points in HSE06, with the search for lower states, in our DFT code (154 atoms): 1,422 s on 32 vCPUs (AMD EPYC)."]}